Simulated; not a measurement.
{"formula": "BaPdO2", "space_group": "Cmcm", "property": "Bader charges", "method": {"name": "r²SCAN, with Bader's analysis of the density", "program": "our DFT code", "known_error": "In our tests on over 100 crystals, our DFT code's and VASP's mean charges of an element differed by 0.01 e in the median, and by about 0.3 e at most, in perchlorates, where our DFT code's match a calculation with all the electrons."}, "notes": ["A Bader charge is not an oxidation state: in a salt it's usually smaller, and in an alloy it also counts how the atoms share the space.", "Our own script averages the atoms' charges, and gives any maximum of the density on a bond between two like atoms of a non-metal or metalloid to those atoms.", "The remaining notes are on the crystal's structure and ground state.", "In our tests on compounds of Rh, Ir, Pd, Pt or Au with oxygen or a halogen, the gap in r²SCAN was typically 30 to 50% narrower than HSE06's, which may itself be too wide."], "caution": "The crystal's structure or ground state is in some doubt; see the notes after the results.", "values": {"mean_charges_e": {"Ba": 1.55, "Pd": 0.74, "O": -1.14}, "mean_basin_volumes_Å3": {"Ba": 26.0, "Pd": 20.8, "O": 14.6}}, "structure": {"cell": {"a": 4.553, "b": 11.133, "c": 5.998}, "sites": [["Ba", "4c", 0, 0.1889, 0.25], ["Pd", "4c", 0, 0.4938, 0.25], ["O", "8f", 0, 0.376, 0.5103]], "relaxed_in": "r²SCAN", "starting_structure": "a calculated one, made by putting other elements into a structure from the Materials Project or the Crystallography Open Database and relaxing it with the learned potential PET-OMat"}, "ground_state": {"method": "r²SCAN", "program": "our DFT code", "energy_above_hull_meV_per_atom": 21, "magnetic_order": "none"}, "notes_on_the_results": {"notes": ["The remaining notes are on the crystal's structure and ground state.", "The crystal lies 21 meV per atom above another structure of this formula, one from our own calculations in space group Pnma."]}, "run_times": {"this_property": ["Our DFT code, r²SCAN single point with Bader charges (8 atoms, 300 k-points): 10 s on 4 vCPUs (AMD EPYC)."]}}